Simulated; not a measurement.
{"formula": "Ca2MgRuO6", "space_group": "P2_1/c", "property": "Bader charges", "method": {"name": "r²SCAN, with Bader's analysis of the density", "program": "our DFT code", "known_error": "In our tests on over 100 crystals, our DFT code's and VASP's mean charges of an element differed by 0.01 e in the median, and by about 0.3 e at most, in perchlorates, where our DFT code's match a calculation with all the electrons."}, "notes": ["A Bader charge is not an oxidation state: in a salt it's usually smaller, and in an alloy it also counts how the atoms share the space.", "Our own script averages the atoms' charges, and gives any maximum of the density on a bond between two like atoms of a non-metal or metalloid to those atoms.", "Electrons between the atoms, as in an electride, count as an atom's unless the density has a maximum there.", "The remaining notes are on the crystal's structure and ground state.", "Without a U, r²SCAN can turn an insulating oxide or halide with moments into a metal.", "r²SCAN can give a metal moments that are too large, or that the real one lacks, and can choose the wrong order."], "caution": "The crystal's structure or ground state is in some doubt; see the notes after the results.", "values": {"mean_charges_e": {"Ca": 1.61, "Mg": 1.76, "Ru": 2.25, "O": -1.2}, "mean_basin_volumes_Å3": {"Ca": 11.3, "Mg": 4.4, "Ru": 9.1, "O": 12.9}}, "structure": {"cell": {"a": 5.368, "b": 5.527, "c": 9.341, "beta": 125.1}, "sites": [["Ca", "4e", 0.2609, 0.0545, 0.7483], ["Mg", "2a", 0, 0, 0], ["Ru", "2d", 0.5, 0, 0.5], ["O", "4e", 0.1716, 0.0244, 0.2586], ["O", "4e", 0.2563, 0.6962, 0.0446], ["O", "4e", 0.3559, 0.2148, 0.0472]], "relaxed_in": "r²SCAN", "starting_structure": "a calculated one from the Alexandria database"}, "ground_state": {"method": "r²SCAN", "program": "our DFT code", "energy_above_hull_meV_per_atom": 0, "magnetic_order": "ferromagnetic"}, "notes_on_the_results": {"notes": ["The remaining notes are on the crystal's structure and ground state.", "The ground state leaves out spin–orbit coupling, which is strong on Ru, and can change or remove the moments, and with them the order and any gap."]}, "run_times": {"this_property": ["Our DFT code, r²SCAN single point with Bader charges (20 atoms, 480 k-points, spin-polarised): 74 s on 16 vCPUs (AMD EPYC)."]}}